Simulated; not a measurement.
{"formula": "InTaO4", "space_group": "C2/m", "property": "Seebeck coefficient against doping and temperature", "of": {"carriers": "electrons"}, "method": {"name": "Boltzmann equation at a constant relaxation time, on HSE06's bands with spin–orbit coupling, as our own script fitted them to its levels and r²SCAN's", "program": "The DFT code and BoltzTraP2 26.3.1", "known_error": "In our only tests with gaps over 1 eV in r²SCAN, on three oxides and TiCoSb, whose gaps reach 2.2 eV, it fell short of all 14 measured coefficients, typically by a third."}, "notes": ["BoltzTraP2 interpolated the bands from 208 k-points that symmetry leaves distinct, and misses further points near the edges by about 1 meV.", "Each mass is that of one parabolic band with as many electrons and the same conductivity or Seebeck coefficient.", "The values without an axis are for grains of all orientations side by side. In so low a symmetry the axes are the conductivity's principal ones, which are found anew at each doping and temperature.", "While one sign of carrier conducts, the coefficient depends on how the relaxation time changes with energy, and not on its length. The second set of values has scattering in proportion to the density of states, which in doped crystals missed measurements by more, nearly always falling short, and sometimes had the wrong sign.", "The highest power factor is sought among the dopings of 10¹⁷ to 10²¹ per cm³ that give the coefficient the carriers' own sign, and leave the Fermi level within 0.5 eV of the gap.", "Doping only moves the Fermi level in the static crystal's bands, which is crude at 10²¹ per cm³. Phonon drag and polarons are left out, and whether the crystal can be so doped or so heated isn't calculated.", "The remaining notes are on the crystal's structure and ground state.", "In a wide-gap oxide of Ti, V, Nb, Ta, Mo or W, the gap in r²SCAN is typically 0 to 15% below the measured edge of absorption, by our tests."], "caution": "The crystal's structure or ground state is in some doubt; see the notes after the results.", "structure": {"cell": {"a": 13.255, "b": 3.889, "c": 6.949, "beta": 107.44}, "sites": [["In", "4i", 0.1928, 0, 0.2952], ["Ta", "4i", 0.0994, 0, 0.7135], ["O", "4i", 0.0509, 0, 0.3726], ["O", "4i", 0.1311, 0, 0.9861], ["O", "4i", 0.2465, 0, 0.6477], ["O", "4i", 0.3739, 0, 0.3069]], "relaxed_in": "r²SCAN", "starting_structure": "a calculated one from the Alexandria database"}, "values": {"net_doping_per_cm3": [1e+18, 1e+19, 1e+20, 1e+21], "seebeck_coefficient_microvolt_per_K": {"300 K": [-446, -253, -93, -26], "600 K": [-541, -344, -163, -54], "900 K": [-603, -406, -218, -86]}, "seebeck_coefficient_with_scattering_by_density_of_states_microvolt_per_K": {"300 K": [-391, -202, -54, 12], "600 K": [-479, -283, -103, 18], "900 K": [-531, -334, -144, 5]}, "seebeck_coefficient_by_axis_microvolt_per_K": {"best conducting": {"300 K": [-450, -256, -98, -34], "600 K": [-550, -353, -173, -59], "900 K": [-613, -415, -227, -80]}, "second": {"300 K": [-446, -253, -93, -20], "600 K": [-539, -343, -161, -55], "900 K": [-604, -407, -220, -107]}, "third": {"300 K": [-441, -248, -86, -16], "600 K": [-528, -332, -148, -36], "900 K": [-584, -386, -197, -58]}}, "conductivity_over_relaxation_time_1e18_per_ohm_m_s": {"300 K": [0.039, 0.39, 3.6, 20], "600 K": [0.035, 0.35, 3.2, 18], "900 K": [0.029, 0.29, 2.7, 17]}, "conductivity_over_relaxation_time_by_axis_1e18_per_ohm_m_s": {"best conducting": {"300 K": [0.044, 0.44, 4.2, 30], "600 K": [0.041, 0.41, 3.9, 27], "900 K": [0.036, 0.36, 3.4, 23]}, "second": {"300 K": [0.044, 0.43, 4.0, 21], "600 K": [0.039, 0.39, 3.6, 19], "900 K": [0.032, 0.32, 3.0, 18]}, "third": {"300 K": [0.03, 0.29, 2.5, 9.3], "600 K": [0.025, 0.24, 2.2, 9.0], "900 K": [0.019, 0.19, 1.7, 8.1]}}, "fermi_level_above_the_conduction_band_bottom_eV": {"300 K": [-0.07, 0.0, 0.1, 0.36], "600 K": [-0.2, -0.08, 0.07, 0.34], "900 K": [-0.35, -0.17, 0.02, 0.31]}, "conductivity_mass_in_electron_masses": {"300 K": [0.72, 0.73, 0.79, 1.4], "600 K": [0.81, 0.82, 0.88, 1.5], "900 K": [0.96, 0.97, 1.0, 1.7]}, "seebeck_mass_in_electron_masses": {"300 K": [0.69, 0.69, 0.71, 0.87], "600 K": [0.72, 0.72, 0.74, 0.91], "900 K": [0.78, 0.78, 0.81, 1.0]}, "highest_power_factor_over_relaxation_time_1e10_W_per_m_K2_s": {"300 K": 3.3, "600 K": 8.6, "900 K": 15}, "doping_at_that_power_factor_per_cm3": {"300 K": 5e+19, "600 K": 1e+20, "900 K": 3e+20}, "seebeck_coefficient_at_that_power_factor_microvolt_per_K": {"300 K": -138, "600 K": -143, "900 K": -147}, "gap_of_these_bands_eV": 5.18}, "ground_state": {"method": "r²SCAN", "program": "dft", "energy_above_hull_meV_per_atom": 55, "magnetic_order": "none"}, "notes_on_the_results": {"notes": ["The bands are r²SCAN's, corrected by a fit to HSE06's own levels at 42 k-points. Near the edges the fit misses a point that is left out of it by about 2 meV, on average.", "The bands have a gap of 5.18 eV, against a gap of 4.12 eV in r²SCAN with spin–orbit coupling.", "Within 0.3 eV of their bottom, the conduction bands have minima at Γ (one valley).", "The remaining notes are on the crystal's structure and ground state.", "The crystal lies 55 meV per atom above another structure of this formula, a measured one (COD 4329321) in space group P2/c."]}, "run_times": {"this_property": ["r²SCAN+SOC single point with band energies, 6 runs (12 atoms, 72 k-points): from 9 s (bands at 9 k-points) to 30 s (bands at 83 k-points) on 16 vCPUs, summing to 1.8 min.", "Gaussian-process model of a hybrid's correction to the bands, 3 runs: 2 s each on 4 vCPUs, summing to 6 s.", "HSE06+SOC single point with band energies, 2 runs (12 atoms, 30 k-points, light settings): 71 s (bands at 12 k-points) and 2.1 min (bands at 18 k-points) on 16 vCPUs (Intel Xeon).", "BoltzTraP2, band interpolation and Boltzmann transport (12 atoms, 11 bands, 208 irreducible k-points): 9 s on 4 vCPUs (AMD EPYC).", "BoltzTraP2, band interpolation and search for valleys (12 atoms, 11 bands, 208 irreducible k-points): 5 s on 4 vCPUs (AMD EPYC).", "Together these used 82 vCPU-minutes."]}}